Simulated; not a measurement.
{"formula": "K2Cd2OSe2", "space_group": "C2/m", "property": "electric field gradients and quadrupole couplings", "method": {"name": "r²SCAN+rVV10", "program": "dft", "known_error": "In our tests on 74 crystals, 83 quadrupole couplings of various elements lay typically 10% from the measured ones, and within 25% four times in five, though small ones can be far off."}, "notes": ["The gradients are for atoms at rest. Vzz is the tensor's principal value of largest size. A coupling is the size of eQVzz/h, for the isotope's tabulated quadrupole moment Q (Stone, IAEA, INDC(NDS)-0833, 2021).", "The remaining notes are on the crystal's structure and ground state.", "The gap of an oxide of Zn, Cd, In or tetravalent Sn in r²SCAN+rVV10 is often half the real one."], "structure": {"cell": {"a": 12.979, "b": 4.194, "c": 7.393, "beta": 120.93}, "sites": [["K", "4i", 0.4538, 0, 0.7124], ["Cd", "4i", 0.1815, 0, 0.0835], ["O", "2a", 0, 0, 0], ["Se", "4i", 0.1833, 0, 0.709]], "relaxed_in": "r²SCAN+rVV10", "starting_structure": "a calculated one from the Alexandria database"}, "values": {"sites": {"K": {"Vzz_1e21_V_per_m2": 1.81, "asymmetry": 0.74, "Vzz_axis": "at 88° to its shortest bond (to O)", "isotope": "39K", "quadrupole_coupling_size_MHz": 2.64, "highest_NQR_line_MHz": 1.44}, "Cd": {"Vzz_1e21_V_per_m2": -9.86, "asymmetry": 0.55}, "O": {"Vzz_1e21_V_per_m2": 10.9, "asymmetry": 0.03, "isotope": "17O", "quadrupole_coupling_size_MHz": 6.75, "highest_NQR_line_MHz": 2.03}, "Se": {"Vzz_1e21_V_per_m2": -6.23, "asymmetry": 0.59}}}, "ground_state": {"method": "r²SCAN+rVV10", "program": "dft", "energy_above_hull_meV_per_atom": 31, "magnetic_order": "none"}, "run_times": {"this_property": ["r²SCAN+rVV10 single point with electric field gradients (7 atoms, 225 k-points): 35 s on 4 vCPUs (Intel Xeon)."]}}